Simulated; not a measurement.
{"formula": "Pt5AgZn4", "space_group": "P4/mmm", "property": "Bader charges", "method": {"name": "r²SCAN, with Bader's analysis of the density", "program": "our DFT code", "known_error": "In our tests on over 100 crystals, our DFT code's and VASP's mean charges of an element differed by 0.01 e in the median, and by about 0.3 e at most, in perchlorates, where our DFT code's match a calculation with all the electrons."}, "notes": ["Sites are numbered by element in the order of the structure's list, and are given only where an element's atoms differ by 0.05 e or more.", "A Bader charge is not an oxidation state: in a salt it's usually smaller, and in an alloy it also counts how the atoms share the space.", "Our own script averages the atoms' charges, and gives any maximum of the density on a bond between two like atoms of a non-metal or metalloid to those atoms.", "Electrons between the atoms, as in an electride, count as an atom's unless the density has a maximum there.", "The values leave out spin–orbit coupling."], "structure": {"cell": {"a": 2.86, "c": 17.781}, "sites": [["Pt", "1a", 0, 0, 0], ["Pt", "2g", 0, 0, 0.194], ["Pt", "2g", 0, 0, 0.3852], ["Ag", "1d", 0.5, 0.5, 0.5], ["Zn", "2h", 0.5, 0.5, 0.0973], ["Zn", "2h", 0.5, 0.5, 0.2921]], "relaxed_in": "r²SCAN", "starting_structure": "a calculated one from the Alexandria database"}, "values": {"mean_charges_e": {"Pt": -0.59, "Ag": 0.24, "Zn": 0.68}, "charges_of_unlike_sites_e": {"Pt1": -0.67, "Pt2": -0.66, "Pt3": -0.49}, "mean_basin_volumes_Å3": {"Pt": 18.1, "Ag": 14.9, "Zn": 10.0}}, "ground_state": {"method": "r²SCAN", "program": "our DFT code", "energy_above_hull_meV_per_atom": 6, "magnetic_order": "none"}, "run_times": {"this_property": ["Our DFT code, r²SCAN single point with Bader charges (10 atoms, 576 k-points): 37 s on 4 vCPUs (Intel Xeon)."]}}